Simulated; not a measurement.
{"formula": "Ti3InN", "space_group": "Pm-3m", "property": "electric field gradients and quadrupole couplings", "method": {"name": "r²SCAN", "program": "dft", "known_error": "In our tests on 74 crystals, none a known magnet or with a U, 83 quadrupole couplings lay typically 10% from the measured ones, but small ones can be far off, and in four salts with nearly degenerate d orbitals Fe's Mössbauer splittings were mostly 1.6 to 3 times too large."}, "notes": ["The gradients are for atoms at rest. Vzz is the tensor's principal value of largest size. A coupling is the size of eQVzz/h, for the isotope's tabulated quadrupole moment Q (Stone, IAEA, INDC(NDS)-0833, 2021).", "Spin–orbit coupling is left out, which can move the gradients at and beside In. In our tests it moved some heavy elements' by next to nothing, and Bi's in Bi₂Se₃ by over half.", "The remaining notes are on the crystal's structure and ground state.", "A real form can lie above another if it is made at high pressure or temperature. DFT can also misrank two forms, as r²SCAN puts rutile above anatase, and hcp Co above bcc."], "caution": "Some of these results are doubtful; see the notes after them.", "structure": {"cell": {"a": 4.194}, "sites": [["Ti", "3c", 0, 0.5, 0.5], ["In", "1a", 0, 0, 0], ["N", "1b", 0.5, 0.5, 0.5]], "relaxed_in": "r²SCAN", "starting_structure": "a calculated one from the Materials Project"}, "values": {"sites": {"Ti": {"Vzz_1e21_V_per_m2": -9.38, "asymmetry": 0.0, "Vzz_axis": "along ⟨100⟩ (towards a neighbouring N)", "isotope": "49Ti", "quadrupole_coupling_size_MHz": 56.0, "highest_NQR_line_MHz": 12.0}, "In": {"Vzz_1e21_V_per_m2": -0.25, "asymmetry": 0.0, "isotope": "115In", "quadrupole_coupling_size_MHz": 4.69, "highest_NQR_line_MHz": 0.782}, "N": {"Vzz_1e21_V_per_m2": -1.67, "asymmetry": 0.0, "isotope": "14N", "quadrupole_coupling_size_MHz": 0.827, "highest_NQR_line_MHz": 0.62}}}, "ground_state": {"method": "r²SCAN", "program": "dft", "energy_above_hull_meV_per_atom": 28, "magnetic_order": "antiferromagnetic"}, "notes_on_the_results": {"notes": ["At In and N, a coarser mesh of k-points may change the gradient by up to a quarter, or by 0.04 × 10²¹ V/m² where it is small.", "The gradients are those of the magnetic state, whose order, uneven filling of the orbitals or slight distortion can give a site a gradient or an asymmetry that the structure's symmetry forbids. Where it makes a site's atoms differ, the largest is given. Vzz runs from −9.38 to −7.07 at Ti. An NQR line leaves out the hyperfine field of that order, which would split it.", "The remaining notes are on the crystal's structure and ground state.", "The crystal lies 28 meV per atom above another structure of this formula, one from OQMD in space group Cmcm.", "DFT often gives a metal weak moments that the real one lacks, so this one's may not be real.", "In its magnetic order, a distortion strains the crystal by up to 2.8% and shifts atoms by up to 0.02 Å, which is averaged out in the structure that is given."]}, "run_times": {"this_property": ["r²SCAN single point with electric field gradients, 2 runs (10 atoms, spin-polarised): 37 s (1,210 k-points) and 72 s (2,700 k-points) on 16 vCPUs (Intel Xeon)."]}}